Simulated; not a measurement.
{"formula": "Nb4MnSi3", "space_group": "I4/mcm", "property": "Bader charges", "method": {"name": "r²SCAN, with Bader's analysis of the density", "program": "our DFT code", "known_error": "In our tests on over 100 crystals, our DFT code's and VASP's mean charges of an element differed by 0.01 e in the median, and by about 0.3 e at most, in perchlorates, where our DFT code's match a calculation with all the electrons."}, "notes": ["Sites are numbered by element in the order of the structure's list, and are given only where an element's atoms differ by 0.05 e or more.", "A Bader charge is not an oxidation state: in a salt it's usually smaller, and in an alloy it also counts how the atoms share the space.", "Our own script averages the atoms' charges, and gives any maximum of the density on a bond between two like atoms of a non-metal or metalloid to those atoms.", "Electrons between the atoms, as in an electride, count as an atom's unless the density has a maximum there.", "The remaining notes are on the crystal's structure and ground state.", "r²SCAN can give a metal moments that are too large, or that the real one lacks, and can choose the wrong order."], "caution": "The crystal's structure or ground state is in some doubt; see the notes after the results.", "values": {"mean_charges_e": {"Nb": 0.8, "Mn": 0.3, "Si": -1.17}, "charges_of_unlike_sites_e": {"Si1": -1.1, "Si2": -1.2}, "mean_basin_volumes_Å3": {"Nb": 14.7, "Mn": 12.1, "Si": 17.1}}, "structure": {"cell": {"a": 9.931, "c": 4.956}, "sites": [["Nb", "16k", 0.0817, 0.2182, 0], ["Mn", "4b", 0, 0.5, 0.25], ["Si", "4a", 0, 0, 0.25], ["Si", "8h", 0.1545, 0.6545, 0]], "relaxed_in": "r²SCAN", "starting_structure": "a calculated one from the Alexandria database"}, "ground_state": {"method": "r²SCAN", "program": "our DFT code", "energy_above_hull_meV_per_atom": 23, "magnetic_order": "antiferromagnetic"}, "notes_on_the_results": {"notes": ["The remaining notes are on the crystal's structure and ground state.", "A non-collinear magnetic order, of which none was calculated, is likely to be lower.", "In its magnetic order, a distortion shifts atoms by up to 0.02 Å, which is averaged out in the structure that is given."]}, "run_times": {"this_property": ["Our DFT code, r²SCAN single point with Bader charges (64 atoms, 96 k-points, spin-polarised): 3.7 min on 16 vCPUs (AMD EPYC)."]}}